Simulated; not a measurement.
{"formula": "BaMoO4", "space_group": "I4_1/amd", "property": "elastic stiffness", "method": {"name": "r²SCAN, from the stresses under strains of about 1% with the atoms relaxed, at 0 K", "program": "dft", "known_error": "In our tests of r²SCAN on semiconductors and insulators without moments, the bulk modulus was typically 6% from the measured one (167 crystals), and the shear modulus 4%, mostly too high (57)."}, "notes": ["The constants are the independent ones, in Voigt's notation, with x along a and y in the plane of a and b.", "The first three moduli are a polycrystal's, as Hill's means of Reuss's and Voigt's bounds, and they give the sound speeds and the Debye temperature. The hydrostatic bulk modulus is a single crystal's, in the limit of zero pressure. The minimum conductivity is Cahill's estimate of what vibrations alone would carry in the same solid fully disordered, at high temperature, and isn't the crystal's.", "An elastically stable crystal can still have unstable vibrations.", "The remaining notes are on the crystal's structure and ground state.", "In a wide-gap oxide of Ti, V, Nb, Ta, Mo or W, the gap in r²SCAN is typically 0 to 15% below the measured edge of absorption, by our tests."], "caution": "Some of these results are doubtful; see the notes after them.", "structure": {"origin_choice": 2, "cell": {"a": 8.018, "c": 7.14}, "sites": [["Ba", "4a", 0, 0.75, 0.125], ["Mo", "4b", 0, 0.25, 0.375], ["O", "16h", 0, 0.076, 0.2227]], "relaxed_in": "r²SCAN", "starting_structure": "a calculated one from the Open Quantum Materials Database"}, "values": {"bulk_modulus_GPa": 56.2, "shear_modulus_GPa": 13.1, "young_modulus_GPa": 36.6, "poisson_ratio": 0.39, "elastically_stable": true, "elastic_constants_GPa": {"C11": 100, "C12": 19.0, "C13": 34.8, "C33": 140, "C44": 15.0, "C66": 0.8}, "density_g_per_cm3": 4.3, "hydrostatic_bulk_modulus_GPa": 54.9, "bulk_modulus_bounds_GPa": [54.9, 57.5], "shear_modulus_bounds_GPa": [3.3, 22.9], "universal_anisotropy_index": 29, "bulk_over_shear_modulus": 4.28, "young_moduli_along_x_y_z_GPa": [90.5, 90.5, 119], "linear_compressibilities_along_x_y_z_per_TPa": [7.36, 7.36, 3.49], "longitudinal_sound_speed_km_per_s": 4.14, "transverse_sound_speed_km_per_s": 1.75, "mean_sound_speed_km_per_s": 1.98, "debye_temperature_K": 220, "minimum_lattice_thermal_conductivity_W_per_m_K": 0.59}, "measured": ["Measured on BaMoO4 (I41/a): Debye temperature 295 K (calorimetric, relaxation calorimetry at very low temperatures).", "Measured on BaMoO4 (scheelite, I41/a): bulk modulus 56 GPa (high-pressure synchrotron powder X-ray diffraction).", "Measured on BaMoO4 (scheelite, I41/a): density 4.87 g/cm³ (X-ray density, X-ray diffraction).", "Measured on BaMoO4 (scheelite, I41/a): density 4.975 g/cm³.", "Measured on BaMoO4 (I41/a): density 4.975 g/cm³ (298 K)."], "ground_state": {"method": "r²SCAN", "program": "dft", "energy_above_hull_meV_per_atom": 35, "magnetic_order": "none"}, "notes_on_the_results": {"notes": ["The crystal is so anisotropic that its polycrystal's shear modulus, and what follows from that, is only a rough guide. The stiffness against the strain ε₆ is so near zero that a small error could make the crystal unstable.", "With so soft a strain, the shear modulus, and all that follows from that, is rough.", "The remaining notes are on the crystal's structure and ground state.", "The crystal lies 35 meV per atom above another structure of this formula, a measured one (COD 2300459) in space group I4_1/a."]}, "run_times": {"this_property": ["r²SCAN relaxation in a fixed cell for the elastic constants, 4 runs (12 atoms, 5×5×5 k-mesh): from 10 s (3 steps) to 15 s (5 steps) on 16 vCPUs (AMD EPYC), summing to 49 s.", "r²SCAN relaxation in a fixed cell for the elastic constants (12 atoms, 5×5×5 k-mesh, 1 step): 9 s on 4 vCPUs (AMD EPYC).", "Together these used 14 vCPU-minutes."]}}